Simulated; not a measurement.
{"formula": "Sr2Zn4AlGe3", "space_group": "P-4m2", "property": "optical response and colour of a metal", "method": {"name": "r²SCAN", "program": "dft", "known_error": "In our tests on 21 metals, its reflectance near 633 nm missed the measured one by 4 percentage points in the median, but by 19 to 28 in copper, TiN and AuAl₂, and in an earlier test by 38 in VN."}, "notes": ["The spectrum is that of independent particles, without local fields or spin–orbit coupling. The free electrons' damping isn't calculated, but taken as 0.1 eV. The transitions between bands are smeared by 0.1 eV, and their lifetimes, which would smooth peaks and dips, are left out.", "A reflectance is a flat surface's at normal incidence, and the colour is that of its mirror reflection in daylight. They and ε are means over polarisations. The film is free-standing and has that mean ε, and the sunlight is AM1.5G. The sphere is far smaller than the wavelength, and a value for a range is a mean over photon energy.", "The lowest plasmon is taken as the first energy at which ε₁ rises through zero with an ε₂ under 2, or under 5 if that zero is sharp. The strongest peak of energy loss can lie far higher. Over 8 eV ε₁ often grazes zero, so the plasmon can be many eV wide, and another zero could have counted. Its energy hasn't been tested against measurement."], "values": {"unscreened_plasma_energy_of_free_electrons_eV": 4.32, "least_unscreened_plasma_energy_over_polarisations_eV": 1.34, "polarisation_of_plasmon_and_onset": "across c", "lowest_plasmon_eV": 13.51, "interband_onset_eV": null, "reflectance_percent": {"450 nm": 56, "550 nm": 48, "633 nm": 48, "650 nm": 48}, "permittivity_at_633_nm": {"ε1": 10, "ε2": 21}, "interband_ε2": {"0.5 eV": 22, "0.75 eV": 18, "1 eV": 18, "1.25 eV": 12, "1.5 eV": 11, "2 eV": 21, "3 eV": 21, "5 eV": 6.4}, "colour_CIELAB": {"L*": 75, "a*": 3, "b*": -6, "C*": 7}, "sunlight_absorbed_by_an_opaque_piece_percent": 46, "daylight_through_a_10_nm_film_percent": 22, "width_of_hyperbolic_range_eV": 0.26, "absorption_of_a_small_sphere_in_water_um2_per_um3": {"400 to 700 nm": 10, "700 to 1350 nm": 7.4}, "mean_interband_ε2_from_800_to_2500_nm": 16}, "structure": {"cell": {"a": 4.3, "c": 10.869}, "sites": [["Sr", "2g", 0, 0.5, 0.2444], ["Zn", "1a", 0, 0, 0], ["Zn", "1b", 0.5, 0.5, 0], ["Zn", "2g", 0, 0.5, 0.6367], ["Al", "1c", 0.5, 0.5, 0.5], ["Ge", "1d", 0, 0, 0.5], ["Ge", "2g", 0, 0.5, 0.8667]], "relaxed_in": "r²SCAN", "starting_structure": "a calculated one from the Alexandria database"}, "ground_state": {"method": "r²SCAN", "program": "dft", "energy_above_hull_meV_per_atom": 23, "magnetic_order": "none"}, "notes_on_the_results": {"notes": ["The free electrons' plasma energy is 4.32 eV (5.2 across c and 1.3 along c). The plasmon is given for light polarised across c, where the crystal conducts best. That polarisation's ε₁ first rises through zero at 1.49 eV, but with an ε₂ of 9.0 that is too damped to count as a plasmon. The lowest zero that is sharp, or has little loss, is the plasmon at 13.51 eV.", "Up to 8 eV, the mean ε₂ of the transitions between bands has a local peak of 26 at 2.7 eV. For light polarised across c, the ε₂ of the transitions between bands is already over 1 at 0.3 eV, the lowest energy that is looked at, so no onset is given. A clear window, in which it stays under 1 just above the plasmon, is looked for only where the plasmon lies under 5 eV.", "At 633 nm, by axis, ε is 8.2 + 16i across c and 15 + 29i along c. Depending on the polarisation, it reflects 45% across c and 55% along c, a contrast of 10 points.", "Between 0.5 and 5 eV, a small sphere of it in water absorbs with its most prominent peak at 1.42 eV, where its cross-section for each volume is 12 μm² per μm³ and ε is −2.3 + 9.1i for the polarisation that absorbs most. By 5 eV that cross-section has risen further, to 70. The sphere's plasmon needs ε₁ near −3.5 and a small ε₂.", "From 0.36 eV to 0.62 eV the crystal is hyperbolic: ε₁ is negative for one polarisation and positive for another, and in both larger in size than ε₂. The loss matters least at 0.48 eV, where ε is −123 + 50i across c and 29 + 19i along c. Its lower end is set by the positive ε₁, and just beyond it ε is 19 + 20i along c. Its upper end is set by the positive ε₁, and just beyond it ε is 26 + 27i along c."]}, "run_times": {"this_property": ["r²SCAN single point with independent-particle optics (10 atoms, 294 k-points, 147-point k-mesh for the optics, 125 bands, k·p interpolation between the k-points): 88 s on 4 vCPUs (AMD EPYC)."]}}